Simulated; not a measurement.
{"formula": "CdCr2Se4", "space_group": "Fd-3m", "property": "the elastic constants, and the bulk, shear and Young's moduli", "method": {"name": "small strains, starting from the crystal as relaxed in LAK", "program": "VASP 6.6.1", "run_in": "LAK", "as_run": ["VASP strained the relaxed crystal, in LAK."], "in_general": "The cell is strained slightly along each independent direction, its atoms are relaxed, and the elastic constants are read from the stresses, in the ground state's own method and magnetic order. The moduli are Hill's means for a dense polycrystal at 0 K. They say how a perfect crystal gives at first, and nothing of when it yields or breaks. Our DFT code, VASP or ABINIT gives the forces and stresses, and our own scripts fit the constants to them. Outside our DFT code they also relax the atoms, and they correct VASP's stress for its cutoff."}, "notes": ["VASP strained the relaxed crystal, in LAK."], "structure": {"origin_choice": 2, "cell": {"a": 10.977}, "sites": [["Cd", "8a", 0.125, 0.125, 0.125], ["Cr", "16d", 0.5, 0.5, 0.5], ["Se", "32e", 0.2648, 0.2648, 0.2648]], "relaxed_in": "LAK", "starting_structure": "a measured one from the Crystallography Open Database"}, "values": {"bulk_modulus_in_GPa": 68, "shear_modulus_in_GPa": 28, "Young's_modulus_in_GPa": 74}, "notes_on_the_results": {"notes": ["Elastic constants in GPa (atoms relaxed under strains of about 1%): C₁₁ = 91.7, C₁₂ = 56.0, C₄₄ = 38.3.", "A polycrystal, by Hill's mean: bulk modulus 67.9 GPa, shear modulus 28.2 GPa, Young's modulus 74.3 GPa, Poisson's ratio 0.32."]}, "run_times": {"this_calculation": ["The learned potential PET-OMat, finite-difference Hessian to precondition DFT's relaxation, 3 runs (14 atoms): 9 to 10 s each on 4 vCPUs (AMD EPYC), summing to 29 s.", "VASP, LAK relaxation in a fixed cell for the elastic constants, 3 runs (14 atoms, 4×4×4 k-mesh, spin-polarised): from 4.8 min (2 steps) to 18 min (4 steps) on 16 vCPUs, summing to 35 min.", "Together these used 9.4 vCPU-hours."]}}